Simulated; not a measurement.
{"formula": "LaMgPdSn2", "space_group": "I-4m2", "property": "optical response and colour of a metal", "method": {"name": "r²SCAN", "program": "dft", "known_error": "In our tests on 21 metals, its reflectance near 633 nm missed the measured one by 4 percentage points in the median, but by 19 to 28 in copper, TiN and AuAl₂, and in an earlier test by 38 in VN."}, "notes": ["The spectrum is that of independent particles, without local fields or spin–orbit coupling. The free electrons' damping isn't calculated, but taken as 0.1 eV. The transitions between bands are smeared by 0.1 eV, and their lifetimes, which would smooth peaks and dips, are left out.", "A reflectance is a flat surface's at normal incidence, and the colour is that of its mirror reflection in daylight. They and ε are means over polarisations. The film is free-standing and has that mean ε, and the sunlight is AM1.5G. The sphere is far smaller than the wavelength, and a value for a range is a mean over photon energy.", "r²SCAN misplaces the f levels of La, so the transitions from or to them are unreliable.", "The lowest plasmon is taken as the first energy at which ε₁ rises through zero with an ε₂ under 2, or under 5 if that zero is sharp. The strongest peak of energy loss can lie far higher. Over 8 eV ε₁ often grazes zero, so the plasmon can be many eV wide, and another zero could have counted. Its energy hasn't been tested against measurement."], "values": {"unscreened_plasma_energy_of_free_electrons_eV": 3.57, "least_unscreened_plasma_energy_over_polarisations_eV": 3.03, "polarisation_of_plasmon_and_onset": "across c", "lowest_plasmon_eV": 13.19, "interband_onset_eV": null, "reflectance_percent": {"450 nm": 50, "550 nm": 49, "633 nm": 50, "650 nm": 50}, "permittivity_at_633_nm": {"ε1": 1.9, "ε2": 18}, "interband_ε2": {"0.5 eV": 9.6, "0.75 eV": 27, "1 eV": 46, "1.25 eV": 22, "1.5 eV": 20, "2 eV": 17, "3 eV": 11, "5 eV": 9.1}, "colour_CIELAB": {"L*": 75, "a*": 0, "b*": -1, "C*": 1}, "sunlight_absorbed_by_an_opaque_piece_percent": 47, "daylight_through_a_10_nm_film_percent": 27, "width_of_hyperbolic_range_eV": 0.0, "absorption_of_a_small_sphere_in_water_um2_per_um3": {"400 to 700 nm": 17, "700 to 1350 nm": 6.2}, "mean_interband_ε2_from_800_to_2500_nm": 27}, "structure": {"cell": {"a": 4.477, "c": 12.032}, "sites": [["La", "2a", 0, 0, 0], ["Mg", "2c", 0, 0.5, 0.25], ["Pd", "2d", 0, 0.5, 0.75], ["Sn", "4e", 0, 0, 0.3833]], "relaxed_in": "r²SCAN", "starting_structure": "a calculated one from the Alexandria database"}, "ground_state": {"method": "r²SCAN", "program": "dft", "energy_above_hull_meV_per_atom": 23, "magnetic_order": "none"}, "notes_on_the_results": {"notes": ["The free electrons' plasma energy is 3.57 eV (3.8 across c and 3.0 along c). The plasmon is given for light polarised across c, where the crystal conducts best. That polarisation's ε₁ first rises through zero at 0.60 eV, but with an ε₂ of 19 that is too damped to count as a plasmon. The lowest zero that is sharp, or has little loss, is the plasmon at 13.19 eV.", "Up to 8 eV, the mean ε₂ of the transitions between bands has local peaks of 47 at 1.0 eV and 12 at 4.3 eV. For light polarised across c, the ε₂ of the transitions between bands is already over 1 at 0.3 eV, the lowest energy that is looked at, so no onset is given. A clear window, in which it stays under 1 just above the plasmon, is looked for only where the plasmon lies under 5 eV.", "At 633 nm, by axis, ε is 4.1 + 16i across c and −2.6 + 22i along c. Depending on the polarisation, it reflects 46% across c and 57% along c, a contrast of 12 points by the unrounded values.", "The absorption of a small sphere of it in water has no strong, clear peak between 0.5 and 5 eV, but rises to 57 μm² per μm³ by 5 eV. The sphere's plasmon needs ε₁ near −3.5 and a small ε₂.", "From 1.45 eV to 2.72 eV, ε₁ is negative for one polarisation and positive for another, and that is the widest of several such stretches. But to count as hyperbolic it has to be larger in size than ε₂ in both, and no such range is 0.05 eV wide. Within that stretch it comes nearest at 2.36 eV, where ε is 4.8 + 15i across c and −4.6 + 16i along c."]}, "run_times": {"this_property": ["r²SCAN single point with independent-particle optics (5 atoms, 512 k-points, 86 bands, k·p interpolation between the k-points): 71 s on 4 vCPUs (AMD EPYC)."]}}